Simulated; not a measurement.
{"film": "amorphous InGaZnO₄ (cooled at 270 K/ps)", "defect": "one H in an oxygen vacancy", "method": "Plane-wave PAW DFT in VASP 6.6.1, with the potentials In_d, Ga_d_GW, Zn, O and H, at 450 eV, in a periodic amorphous cell of about 72 metal atoms, made self-consistent at the one k-point (¼, ¼, ¼). Each run begins with a rough one in PBEsol, which in a charged cell gives a BRMIX warning, as it starts from neutral atoms. Every run is a single point at a structure that r²SCAN relaxed in our DFT code, in a cell that a learned potential had quenched. A defect's structure is a minimum from a search about one site. It needn't be the lowest there, nor its charge the stable one. The cell has one defect for about 100 O, and a uniform background cancels any charge. Its O are matched to the perfect film's by the least movement, which also names any vacant site, and a distance from the defect is from the nearest of that site and its H. r²SCAN and LAK are meta-GGAs, and HSE06 is a screened hybrid. A shift is a core electron's binding energy, as XPS sees it, less its element's mean in the perfect cell. An initial-state shift has no hole, and is that of the depth of r²SCAN's 1s level, for the metals too. A shift with the hole comes from the cost in total energy of taking an electron from one atom's O 1s, In 3d, Ga 2p or Zn 2p shell and out of the cell, while the valence electrons relax, without spin, and the atoms and the other core electrons are held. That cost less the 1s level's depth is set against its mean over eight O, or two atoms of that metal, drawn at random from the perfect cell, and the difference is added to the initial-state shift. A defect's cell is aligned with the perfect one on the levels of the half of the atoms that lie furthest from the defect. The atoms described are any hydroxyl's O, the nearest metal to any H on metal and, where electrons are trapped, the nearby metal or pair of metals whose spheres gain most s electrons in r²SCAN. Beside an H, those must also match the metals that hold the electrons in our DFT code. If that leaves no O or no metal, the most changed one is added, which is that within 4 Å whose 1s level the defect moves most, up or down. In, Ga and Zn count as bonded to O within 2.65, 2.35 and 2.5 Å, and to H within 2.45, 2.2 and 2.25, and H to O within 1.3.", "film's_making": "The film is modelled by 8 cubic, periodic and stoichiometric cells of 168 atoms, with no surface and no hydrogen of their own. A learned potential cooled each from a melt, at 270 K/ps from 1,900 to 700 K, at no pressure. r²SCAN relaxed the cells to zero pressure, though a cube keeps a shear stress of about 1 GPa, and aged them: it put a vacancy (neutral, and +2) or a proton at each O, or a hydride beside each metal atom, relaxed, undid that and relaxed again, and kept any form that was over 0.04 eV lower with no O–O or metal–metal bond. A wider search can still find lower ones. A sputtered or ALD film isn't made so, and its structure may differ.", "known_errors": "An initial-state shift can have the wrong sign beside a defect: in our first 450 or so defects, r²SCAN's hole added 0.4 to 1.0 eV at a hydroxyl, and took 0.3 to 1.0 eV from a metal with trapped electrons, 0.2 ± 0.1 from a hydride's metal and 0.1 ± 0.2 from an O beside a vacancy. Beside a charged defect that was alone, with no free carriers, the shifts would be roughly 0.2 eV higher for each positive charge and lower for each negative one, which can be 100% of them, and that isn't added. The few drawn atoms leave the zero of the shifts with a hole unsure by about 0.04 eV, or 8% of a shift of 0.5 eV. In five defects' cells, a cutoff of 600 eV or four k-points moved r²SCAN's shifts by at most 0.01 eV, or 2% of their mean size. Between gases, such shifts were within about 5% of those of PySCF with all electrons, though each metal had only two or three gases. No larger cell was tried, and no second code has repeated a film.", "lab_check": "Against hydroxyls' measured O 1s shifts in eight crystalline hydroxides and oxyhydroxides, r²SCAN's were 14% (0.16 eV) off on average, mostly too small, which passes our bar of 25%. LAK's and HSE06's were 12% off. In amorphous InGaZnO₄, ZnGa₂O₄ and ZnAl₂O₄, seven separations of O 1s from a metal's line, less the same in that metal's own oxide, were 92% (0.23 eV) off in r²SCAN, which misses that bar, though the sources themselves scatter by 0.1 to 0.3 eV. The shifts of metal–metal bonds in GaSe and InSe had the right sign and were 33% too small, but are too few for a test. No shift at a vacancy or a hydride was checked.", "series": "XPS shifts: single H atoms in oxygen vacancies in amorphous InGaZnO₄ (cooled at 270 K/ps)", "cell": {"name": "cell 1, site 118", "atoms_with_no_defect": "In24 Ga24 Zn24 O96", "side_Å": 13.06, "film's_density_g/cm³": 5.75}, "charge": "−1", "hydrogen_is": "H on metal", "metals_about_the_vacant_site_in_the_perfect_film": "In2GaZn", "atoms_within_4_Å_of_the_defect_or_described_below,_by_their_numbers_in_this_cell,_xyz_in_Å": "the vacant site: 0.18 0.15 0.14; H 167: 0.00 0.00 0.00; Ga 39: -0.76 0.50 -1.31; Zn 55: 2.11 0.21 0.22; In 9: -0.04 -2.11 0.67; O 110: 1.63 0.69 2.05; O 109: 1.94 0.28 -1.73; O 131: -2.49 0.70 -0.71; O 83: 2.07 -1.73 0.97; O 129: -0.86 -1.19 2.41; O 85: -0.83 -0.79 -2.65; O 144: 0.79 -2.58 -1.30; O 121: -0.64 3.09 -0.05; O 125: -1.92 -2.53 -0.24; O 159: -0.57 1.82 -2.62; In 17: 0.53 -0.08 3.62; In 10: 1.28 -1.37 -3.01; O 134: 3.26 1.90 0.45; In 13: -2.59 2.45 0.41; Ga 37: 2.39 1.98 -2.33; Zn 71: 2.66 -2.76 -0.63; In 21: -1.27 -2.87 -2.33; Ga 45: 2.88 2.02 2.26", "about_this_form": ["Its H is bonded as at charge +1, and metals nearby trap the two further electrons. Except in Ga-rich films with no In, such forms nearly always lie over their site's form at +1 in HSE06, even with the Fermi level at the conduction edge.", "The film doesn't go back once this defect is undone, so its changes include a lasting rearrangement."], "atoms": [{"line": "O 1s of atom 134", "is": "the most changed O within 4 Å", "neighbours_(and_how_many_O_each_metal_has)": "Ga at 1.84 Å (4 O), Ga at 1.86 Å (4 O), Zn at 2.06 Å (4 O)", "from_the_defect_Å": 3.56, "in_the_perfect_film": "Ga at 1.86 Å (4 O), Ga at 1.90 Å (4 O), Zn at 1.96 Å (4 O)", "moved_from_there_Å": 0.27, "initial-state_shift_in_r²SCAN_eV": -0.19, "of_which_the_change_from_the_perfect_film_eV": -0.47, "shift_with_the_hole_eV": {"r²SCAN": -0.06, "LAK": -0.08, "HSE06": -0.09}}, {"line": "Ga 2p of atom 39", "is": "the nearest metal to an H on metal", "neighbours": "O at 1.84, 1.86 and 1.87 Å; H at 1.59 Å; nearest metal Zn at 2.93 Å", "from_the_defect_Å": 1.59, "in_the_perfect_film": "O at 1.83, 1.83, 1.86 and 1.86 Å; nearest metal Zn at 2.89 Å", "moved_from_there_Å": 0.07, "initial-state_shift_in_r²SCAN_eV": 0.07, "of_which_the_change_from_the_perfect_film_eV": 0.22, "shift_with_the_hole_eV": {"r²SCAN": -0.14, "LAK": -0.11, "HSE06": -0.18}}, {"line": "In 3d of atom 17", "is": "a metal with a share of the trapped electrons", "neighbours": "O at 2.06, 2.15 and 2.63 Å; nearest metal In at 2.83 Å", "from_the_defect_Å": 3.51, "in_the_perfect_film": "O at 2.10, 2.13, 2.14, 2.15 and 2.17 Å; nearest metal In at 3.19 Å", "moved_from_there_Å": 2.28, "s_electrons_gained_in_r²SCAN": 0.26, "initial-state_shift_in_r²SCAN_eV": 0.57, "of_which_the_change_from_the_perfect_film_eV": 0.61, "shift_with_the_hole_eV": {"r²SCAN": 0.03, "LAK": 0.04, "HSE06": 0.05}}], "other_atoms_within_4_Å": {"columns": "the atom (and its neighbours), its distance from the defect in Å, its initial-state shift in r²SCAN, and the change in that from the perfect film, in eV", "rows": ["Zn 55 (4 O and 1 H, was 4 O) 1.93 0.20 0.15", "In 9 (5 O and 1 H, was 6 O) 2.21 0.25 0.16", "O 110 (InGaZn, was In2Ga) 2.46 -0.62 -0.35", "O 109 (InGaZn) 2.57 0.15 0.24", "O 131 (InGaZn) 2.69 -0.31 -0.04", "O 83 (InZn3) 2.79 0.24 -0.03", "O 129 (In2Ga) 2.82 0.41 0.36", "O 85 (In3Ga) 2.89 -0.04 0.01", "O 144 (In3Zn) 2.99 -0.27 0.12", "O 121 (In2Ga, was In3) 3.06 -0.57 -0.17", "O 125 (In2GaZn) 3.18 0.01 0.08", "O 159 (InGa2) 3.24 -0.19 -0.29", "In 10 (6 O) 3.55 0.06 0.24", "In 13 (5 O) 3.59 -0.14 -0.08", "Ga 37 (4 O) 3.79 -0.01 0.06", "Zn 71 (4 O) 3.89 -0.21 0.02", "In 21 (6 O) 3.91 0.10 0.04", "Ga 45 (4 O) 3.91 -0.24 -0.21"]}, "initial-state_shifts_in_r²SCAN_of_the_cell's_95_O": {"mean_change_from_the_perfect_film_of_the_11_within_4_Å_eV": -0.05, "greatest_eV": {"here": 0.87, "at_the_same_sites_in_the_perfect_film": 0.82}, "number_over_+0.8_eV": {"here": 2, "at_the_same_sites_in_the_perfect_film": 1}}, "rough_addition_to_the_shifts_beside_the_defect_if_it_were_alone,_with_no_background_or_free_carriers,_as_a_point_charge_in_the_film's_calculated_static_permittivity_eV": -0.21, "mean_seconds_for_one_hole_on_16_vCPUs,_with_the_last_two_starting_from_r²SCAN's_orbitals": {"the start in PBEsol": 281, "r²SCAN": 466, "LAK": 509, "HSE06": 2649}, "run_times": ["r²SCAN ground state, with core levels and field gradients, in VASP, 2 runs (168 atoms): 793 to 1,014 s each on 16 vCPUs (AMD EPYC).", "single points with a core hole in r²SCAN, then LAK, then HSE06, in VASP, 3 runs (168 atoms): 3,851 to 3,943 s each on 16 vCPUs (AMD EPYC, Intel Xeon).", "LAK ground state, with core levels and field gradients, in VASP (168 atoms): 884 s on 16 vCPUs (Intel Xeon).", "HSE06 ground state, with core levels and field gradients, in VASP (168 atoms): 3,185 s on 16 vCPUs (AMD EPYC)."]}